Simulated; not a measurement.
{"formula": "Mg3HgS4", "space_group": "Pmn2_1", "property": "point defect", "of": {"defect": "Al on Mg's site", "site": ["Mg", "2a", 0, 0.1684, 0]}, "method": {"name": "HSE06 supercell at one k-point, with the atoms held where r²SCAN left them after a search in PBEsol, and corrected for its size", "program": "VASP 6.6.1, with our DFT code for the band gap and the permittivities, and pydefect 0.10.1 for the correction", "known_error": "Twenty donors' levels were 0.13 eV from measured ones on average, but the eight deeper than 0.1 eV were 0.3 off and the worst 1.2."}, "notes": ["Only the nearest neighbours are listed, so longer bonds may be left out.", "The remaining notes are on the crystal's structure and ground state.", "The gap in r²SCAN is typically 20 to 30% too narrow, by our tests."], "caution": "Some of these results are doubtful; see the notes after them.", "structure": {"cell": {"a": 8.114, "b": 7.025, "c": 6.585}, "sites": [["Mg", "2a", 0, 0.1684, 0], ["Mg", "4b", 0.2501, 0.6662, 0.0005], ["Hg", "2a", 0, 0.8333, 0.4975], ["S", "2a", 0, 0.1791, 0.6277], ["S", "2a", 0, 0.8351, 0.1064], ["S", "4b", 0.2413, 0.3389, 0.1282]], "relaxed_in": "r²SCAN", "starting_structure": "a calculated one from the Alexandria database"}, "values": {"host_band_gap_eV": 3.22, "stable_charges": [1, 0], "further_charges_may_be_stable": true, "transition_levels": [{"charges": "+1/0", "above_valence_band_eV": null, "below_conduction_band_eV": null}]}, "ground_state": {"method": "r²SCAN", "program": "our DFT code", "energy_above_hull_meV_per_atom": 29, "magnetic_order": "none"}, "notes_on_the_results": {"notes": ["Charges from +1 to −3 were calculated, in a supercell of 48 atoms whose images lie 9.6 Å apart. There, at one mean-value k-point, away from Γ, VASP relaxed 18 defect structures with PBEsol, and then, with r²SCAN, the best at each charge that the defect held. A relaxation stops, often at its first step in the second functional, once it is predicted to gain under 4 meV more in the first or 8 meV in the second, and that gain is counted. One that runs out of steps may have up to 50 meV left. The size correction (after Kumagai and Oba) uses a static permittivity of 8.0 to 8.7 by axis. Of two sites it is on the one that is lowest at a charge of +1, by 0.01 eV in PBEsol. Its other charges were started only there, and on another site its levels may differ.", "VASP then ran HSE06 on five of the defect's structures and on the perfect cell, with the atoms held. Those are the states that were stable in r²SCAN or might become so, and the hybrid hasn't tested any other charge. The valence-band top is the perfect cell's highest level, moved by r²SCAN's step from its k-point to the true top, and the gap of 3.2 eV is HSE06's by our DFT code. These values leave out spin–orbit coupling, which hardly changes the ground state's gap.", "As the Fermi level rises through the gap, the defect's charge goes from +1 to 0. (+1/0) isn't settled: at a charge of 0, the study in r²SCAN, with self-interaction taken out, traps its electron, and the hybrid binds it less than that study does, and by under 0.6 eV if at all, on a structure from that study. Whatever that state's energy, the charges +1 and −1 cross 3.20 eV above the valence-band top and 0.03 eV below the conduction-band bottom, so the donor level is at least that deep. It isn't known whether the defect can turn negative.", "Counting from the valence-band top, the study from r²SCAN's energies, in the same gap, has (+1/0) at 2.77 eV. That study's energy at a charge of 0 isn't plain r²SCAN's, whose self-interaction tends to spread a carrier. The trapped electron's energy is taken from its orbital, as calculated in the same structure without that carrier.", "At a charge of +1, it has 4 S at 2.29 Å, where Mg had 4 S at 2.45 Å.", "With self-interaction taken out, the study in r²SCAN traps an electron 0.45 eV from the conduction-band bottom, at a charge of 0. Methods can differ by half an eV or more on such a carrier, even on one structure.", "At a charge of −1 and −3 at least one starting structure didn't settle, or rearranged the whole cell, and is left out.", "These further numbers aren't settled. A state at a charge of 0 isn't counted, since a carrier is bound less than in r²SCAN with its self-interaction taken out. If it is counted, then by HSE06's own states, at +1, 0, −1, −2 and −3, (+1/0) lies 0.11 eV inside the conduction band.", "No starting structure put a second electron into the first one's distortion, so a state with two may lie lower than any here, which would deepen its level or add one.", "HSE06 often makes so wide a gap too narrow, by a few tenths of an eV or, in the widest, by over 2 eV, so levels may lie further from one edge or both than is given, and one just inside the true gap may be missed."]}, "run_times": {"this_property": ["Our DFT code, r²SCAN single point (16 atoms, 36 k-points): 15 s on 4 vCPUs (AMD EPYC).", "Our DFT code, HSE06 single point (16 atoms, 36 k-points): 96 s on 16 vCPUs (AMD EPYC).", "Our DFT code, r²SCAN single point with band energies (16 atoms, 54 k-points, bands at 4 k-points): 17 s on 4 vCPUs (AMD EPYC).", "Our DFT code, r²SCAN DFPT Γ-point phonons, permittivity and Born charges with their ground state (16 atoms, 48 k-points, further k-points of its own for the field's response): 66 s on 16 vCPUs (AMD EPYC).", "pydefect, finite-size charge corrections, 30 runs: 2 to 3 s each on 4 vCPUs, summing to 63 s.", "Its runs, timed or not, include those on the perfect crystal, and the semilocal search for the defect's structures."]}}